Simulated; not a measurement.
{"formula": "NbRhZn", "space_group": "P-62m", "property": "Bader charges", "method": {"name": "r²SCAN, with Bader's analysis of the density", "program": "our DFT code", "known_error": "In our tests on over 100 crystals, our DFT code's and VASP's mean charges of an element differed by 0.01 e in the median, and by about 0.3 e at most, in perchlorates, where our DFT code's match a calculation with all the electrons."}, "notes": ["Sites are numbered by element in the order of the structure's list, and are given only where an element's atoms differ by 0.05 e or more.", "A Bader charge is not an oxidation state: in a salt it's usually smaller, and in an alloy it also counts how the atoms share the space.", "Our own script averages the atoms' charges, and gives any maximum of the density on a bond between two like atoms of a non-metal or metalloid to those atoms.", "Electrons between the atoms, as in an electride, count as an atom's unless the density has a maximum there."], "values": {"mean_charges_e": {"Nb": 1.08, "Rh": -1.05, "Zn": -0.03}, "charges_of_unlike_sites_e": {"Rh1": -0.91, "Rh2": -1.12}, "mean_basin_volumes_Å3": {"Nb": 14.1, "Rh": 18.0, "Zn": 13.0}}, "structure": {"cell": {"a": 7.403, "c": 2.846}, "sites": [["Nb", "3f", 0.3659, 0, 0], ["Rh", "1a", 0, 0, 0], ["Rh", "2d", "1/3", "2/3", 0.5], ["Zn", "3g", 0.7033, 0, 0.5]], "relaxed_in": "r²SCAN", "starting_structure": "a calculated one from the Alexandria database"}, "ground_state": {"method": "r²SCAN", "program": "our DFT code", "energy_above_hull_meV_per_atom": 45, "magnetic_order": "none"}, "run_times": {"this_property": ["Our DFT code, r²SCAN single point with Bader charges (9 atoms, 833 k-points): 45 s on 4 vCPUs (AMD EPYC)."]}}